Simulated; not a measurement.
{"formula": "Li2AgNpO6", "space_group": "C2/m", "property": "electric field gradients and quadrupole couplings", "method": {"name": "r²SCAN", "program": "dft", "known_error": "In our tests on 74 crystals, 83 quadrupole couplings of various elements lay typically 10% from the measured ones, and within 25% four times in five, though small ones can be far off."}, "notes": ["The gradients are for atoms at rest. Vzz is the tensor's principal value of largest size. A coupling is the size of eQVzz/h, for the isotope's tabulated quadrupole moment Q (Stone, IAEA, INDC(NDS)-0833, 2021). A site's number counts its element's sites in the structure's order.", "Spin–orbit coupling is left out, which can move the gradients at and beside Np. In our tests it moved some heavy elements' by next to nothing, and Bi's in Bi₂Se₃ by over half.", "The remaining notes are on the crystal's structure and ground state.", "Where empty 5f levels set the gap, that in r²SCAN can be far narrower than a hybrid functional's, and we haven't tested it against measurement."], "caution": "Some of these results are doubtful; see the notes after them.", "values": {"sites": {"Li": {"Vzz_1e21_V_per_m2": 0.142, "asymmetry": 0.12, "Vzz_axis": "at 32° to its shortest bond (to O)", "isotope": "7Li", "quadrupole_coupling_size_MHz": 0.138, "highest_NQR_line_MHz": 0.069}, "Ag": {"Vzz_1e21_V_per_m2": 3.5, "asymmetry": 0.95}, "Np": {"Vzz_1e21_V_per_m2": null}, "O1": {"Vzz_1e21_V_per_m2": 3.62, "asymmetry": 0.03, "isotope": "17O", "quadrupole_coupling_size_MHz": 2.24, "highest_NQR_line_MHz": 0.673}, "O2": {"Vzz_1e21_V_per_m2": 10.9, "asymmetry": 0.3, "isotope": "17O", "quadrupole_coupling_size_MHz": 6.76, "highest_NQR_line_MHz": 1.99}}}, "structure": {"cell": {"a": 9.939, "b": 5.503, "c": 4.961, "beta": 113.62}, "sites": [["Li", "4i", 0.2574, 0, 0.8629], ["Ag", "2a", 0, 0, 0], ["Np", "2d", 0, 0.5, 0.5], ["O", "4i", 0.3264, 0, 0.5428], ["O", "8j", 0.0969, 0.2418, 0.8401]], "relaxed_in": "r²SCAN", "starting_structure": "a calculated one from the Alexandria database"}, "ground_state": {"method": "r²SCAN", "program": "dft", "energy_above_hull_meV_per_atom": 72, "magnetic_order": "none"}, "notes_on_the_results": {"notes": ["In 10²¹ V/m², Vzz comes out as +118 (asymmetry 0.28) at Np. That isn't given as a value, since the f shell may be partly filled, and this calculation can't be relied on for which of its orbitals are filled.", "Where the asymmetry is near 1, Vzz's sign and axis say little."]}, "run_times": {"this_property": ["r²SCAN single point with electric field gradients (10 atoms, 320 k-points): 38 s on 4 vCPUs (Intel Xeon)."]}}